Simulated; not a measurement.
{"series": "A film of a wurtzite-type crystal (0001), 8 cation planes thick, at the polar bulk's lattice, between Cu(111) electrodes", "what_changes": "the film", "about": "These values are gathered from the members' own records, and the series may have further members that aren't given here. A pair of members is compared in the methods that have both. The methods disagree on it if two put it in opposite orders, each by more than any stated margin, and it's otherwise too close to tell if one is within that margin. Signs are counted likewise. A percentage is null where the mean size is within the margin. Agreement between methods doesn't show that they're right.", "quantities": [{"quantity": "the electron barrier at the top electrode, with the polarisation pointing towards it, with HSE06's band edges, in eV", "methods_and_checks": ["Each is a shorted, periodic stack at 0 K, relaxed in r²SCAN+rVV10 in VASP from one domain, with interfaces that the learned potential PET-MAD proposed. The other methods are single points on that structure. The electrodes are strained onto the film, by amounts and in cells that can differ between members. An alloy is one ordered arrangement. A stack with an electrode of pure Fe, Co or Ni has collinear spin, and any other has no spin, even if it's magnetic. A barrier is the distance from the Fermi level to the film's band edge, extrapolated to its outermost cations along the straight line of the electrostatic potential at its middle's atoms, whose slope is the field. In a polar (001) fluorite that line is fitted with a tail from each face, which falls to 31% a plane, so its field is the one that the middle would have without the faces' distortions. The values with HSE06's edges are r²SCAN+rVV10's, moved by HSE06's shift of the edge in the film's bulk, so for one bulk their changes are r²SCAN+rVV10's own. These ideal interfaces miss our marks against measured ones, which are rough, oxidised and full of defects. Our 52 barriers with HSE06's edges are a mean of 0.6 eV (28%) off, counting three that we couldn't calculate as wholly wrong, and their changes between electrodes 0.47 eV (94%), with 71% of signs right. In GaN the Fermi level always came out too near the valence band, by up to 1.2 eV. In our own tests, HSE06 in the whole stack differed from its edges alone by a mean of 0.15 eV, and by up to 0.7 (25%). An electrode twice as thick moved two stacks' barriers by up to 0.07 eV (3%), and Quantum ESPRESSO matched VASP's PBEsol barriers to a mean of 0.01 eV (under 1%). Faces of nearly the same energy can have very different barriers, and the search can miss a lower one. Between HfO₂, Hf₀.₅Zr₀.₅O₂ and ZrO₂ on one electrode, beyond the usual shift between those films, 30% of the barriers differed by over 0.25 eV (14% of their mean), and the worst by 2.5 eV, which can reverse the change on switching. So such a difference may come from the face that was found, and not from the film or electrode."], "members": [{"member": "AlN", "note": "Its cell has 75 Å², with an electrode strained by up to 2%.", "HSE06's edges on r²SCAN+rVV10's line-up": 2.89}, {"member": "Al₀.₆₇Sc₀.₃₃N", "note": "Its cell has 83 Å², with an electrode strained by up to 3%. It has doubts on the k-mesh.", "HSE06's edges on r²SCAN+rVV10's line-up": 1.73}, {"member": "Al₀.₇₅Sc₀.₂₅N", "note": "Its cell has 36 Å², with an electrode strained by up to 4%.", "HSE06's edges on r²SCAN+rVV10's line-up": 2.53}, {"member": "Al₀.₇₅Y₀.₂₅N", "note": "Its cell has 37 Å², with an electrode strained by up to 4%.", "HSE06's edges on r²SCAN+rVV10's line-up": 1.73}, {"member": "Al₀.₈₆B₀.₁₄N", "note": "Its cell has 56 Å², with an electrode strained by up to 6%.", "HSE06's edges on r²SCAN+rVV10's line-up": 3.21}, {"member": "Al₀.₈₆Sc₀.₁₄N", "note": "Its cell has 61 Å², with an electrode strained by up to 4%.", "HSE06's edges on r²SCAN+rVV10's line-up": 2.27}, {"member": "GaN", "note": "Its cell has 61 Å², with an electrode strained by up to 4%.", "HSE06's edges on r²SCAN+rVV10's line-up": 1.55}, {"member": "Ga₀.₆₇Sc₀.₃₃N", "note": "Its cell has 85 Å², with an electrode strained by up to 2%. It has doubts on the k-mesh.", "HSE06's edges on r²SCAN+rVV10's line-up": 2.19}, {"member": "ZnO", "note": "Its cell has 36 Å², with an electrode strained by up to 3%. It has doubts on the k-mesh and carriers that may spill into the film in r²SCAN+rVV10.", "HSE06's edges on r²SCAN+rVV10's line-up": 0.6}, {"member": "Zn₀.₆₇Mg₀.₃₃O", "note": "Its cell has 82 Å², with an electrode strained by up to 4%. It has doubts on the k-mesh and carriers that may spill into the film in r²SCAN+rVV10.", "HSE06's edges on r²SCAN+rVV10's line-up": 0.91}]}, {"quantity": "the electron barrier at the top electrode, with the polarisation pointing towards it, in eV", "methods_and_checks": ["Each is a shorted, periodic stack at 0 K, relaxed in r²SCAN+rVV10 in VASP from one domain, with interfaces that the learned potential PET-MAD proposed. The other methods are single points on that structure. The electrodes are strained onto the film, by amounts and in cells that can differ between members. An alloy is one ordered arrangement. A stack with an electrode of pure Fe, Co or Ni has collinear spin, and any other has no spin, even if it's magnetic. A barrier is the distance from the Fermi level to the film's band edge, extrapolated to its outermost cations along the straight line of the electrostatic potential at its middle's atoms, whose slope is the field. In a polar (001) fluorite that line is fitted with a tail from each face, which falls to 31% a plane, so its field is the one that the middle would have without the faces' distortions. These ideal interfaces miss our marks against measured ones, which are rough, oxidised and full of defects. Our 52 barriers with HSE06's edges are a mean of 0.6 eV (28%) off, counting three that we couldn't calculate as wholly wrong, and their changes between electrodes 0.47 eV (94%), with 71% of signs right. In GaN the Fermi level always came out too near the valence band, by up to 1.2 eV. In our own tests, HSE06 in the whole stack differed from its edges alone by a mean of 0.15 eV, and by up to 0.7 (25%). An electrode twice as thick moved two stacks' barriers by up to 0.07 eV (3%), and Quantum ESPRESSO matched VASP's PBEsol barriers to a mean of 0.01 eV (under 1%). Faces of nearly the same energy can have very different barriers, and the search can miss a lower one. Between HfO₂, Hf₀.₅Zr₀.₅O₂ and ZrO₂ on one electrode, beyond the usual shift between those films, 30% of the barriers differed by over 0.25 eV (14% of their mean), and the worst by 2.5 eV, which can reverse the change on switching. So such a difference may come from the face that was found, and not from the film or electrode."], "members": [{"member": "AlN", "note": "Its cell has 75 Å², with an electrode strained by up to 2%.", "r²SCAN+rVV10": 2.8, "PBEsol": 2.32, "LDA": 2.4, "RPBE": 2.4}, {"member": "Al₀.₆₇Sc₀.₃₃N", "note": "Its cell has 83 Å², with an electrode strained by up to 3%. It has doubts on the k-mesh.", "r²SCAN+rVV10": 1.39, "PBEsol": 1.11, "LDA": 1.06, "RPBE": 1.2}, {"member": "Al₀.₇₅Sc₀.₂₅N", "note": "Its cell has 36 Å², with an electrode strained by up to 4%.", "r²SCAN+rVV10": 2.2, "PBEsol": 1.86, "LDA": 1.8, "RPBE": 1.97}, {"member": "Al₀.₇₅Y₀.₂₅N", "note": "Its cell has 37 Å², with an electrode strained by up to 4%.", "r²SCAN+rVV10": 1.64, "PBEsol": 1.27, "LDA": 1.32, "RPBE": 1.36}, {"member": "Al₀.₈₆B₀.₁₄N", "note": "Its cell has 56 Å², with an electrode strained by up to 6%.", "r²SCAN+rVV10": 3.09, "PBEsol": 2.63, "LDA": 2.71, "RPBE": 2.69}, {"member": "Al₀.₈₆Sc₀.₁₄N", "note": "Its cell has 61 Å², with an electrode strained by up to 4%.", "r²SCAN+rVV10": 1.94, "PBEsol": 1.64, "LDA": 1.57, "RPBE": 1.73}, {"member": "GaN", "note": "Its cell has 61 Å², with an electrode strained by up to 4%.", "r²SCAN+rVV10": 1.17, "PBEsol": 0.9, "LDA": 0.95, "RPBE": 0.96}, {"member": "Ga₀.₆₇Sc₀.₃₃N", "note": "Its cell has 85 Å², with an electrode strained by up to 2%. It has doubts on the k-mesh.", "r²SCAN+rVV10": 1.86, "PBEsol": 1.56, "LDA": 1.6, "RPBE": 1.66}, {"member": "ZnO", "note": "Its cell has 36 Å², with an electrode strained by up to 3%. It has doubts on the k-mesh and carriers that may spill into the film in r²SCAN+rVV10.", "r²SCAN+rVV10": 0.16, "PBEsol": -0.12, "LDA": -0.11, "RPBE": 0.02}, {"member": "Zn₀.₆₇Mg₀.₃₃O", "note": "Its cell has 82 Å², with an electrode strained by up to 4%. It has doubts on the k-mesh and carriers that may spill into the film in r²SCAN+rVV10.", "r²SCAN+rVV10": 0.51, "PBEsol": 0.2, "LDA": 0.21, "RPBE": 0.37}], "agreement": {"margin": 0.05, "all methods": {"on_each_member's_sign": {"agree": 9, "disagree": 1}, "on_each_pair's_order": {"agree": 44, "disagree": 0, "too_close_to_tell": 1}}, "PBEsol against r²SCAN+rVV10": {"on_each_member's_sign": {"agree": 9, "disagree": 1}, "on_each_pair's_order": {"agree": 45, "disagree": 0}, "mean_difference": -0.339, "mean_absolute_difference_as_percent_of_the_mean_size": 20.2, "mean_absolute_difference_in_changes_between_members_as_percent_of_their_mean_size": 7.5}, "LDA against r²SCAN+rVV10": {"on_each_member's_sign": {"agree": 9, "disagree": 1}, "on_each_pair's_order": {"agree": 44, "disagree": 0, "too_close_to_tell": 1}, "mean_difference": -0.325, "mean_absolute_difference_as_percent_of_the_mean_size": 19.4, "mean_absolute_difference_in_changes_between_members_as_percent_of_their_mean_size": 6.8}, "RPBE against r²SCAN+rVV10": {"on_each_member's_sign": {"agree": 9, "disagree": 0, "too_close_to_tell": 1}, "on_each_pair's_order": {"agree": 45, "disagree": 0}, "mean_difference": -0.24, "mean_absolute_difference_as_percent_of_the_mean_size": 14.3, "mean_absolute_difference_in_changes_between_members_as_percent_of_their_mean_size": 9.5}}}, {"quantity": "the electron barrier at the top electrode, with the polarisation pointing away from it, with HSE06's band edges, in eV", "methods_and_checks": ["Each is a shorted, periodic stack at 0 K, relaxed in r²SCAN+rVV10 in VASP from one domain, with interfaces that the learned potential PET-MAD proposed. The other methods are single points on that structure. The electrodes are strained onto the film, by amounts and in cells that can differ between members. An alloy is one ordered arrangement. A stack with an electrode of pure Fe, Co or Ni has collinear spin, and any other has no spin, even if it's magnetic. A barrier is the distance from the Fermi level to the film's band edge, extrapolated to its outermost cations along the straight line of the electrostatic potential at its middle's atoms, whose slope is the field. In a polar (001) fluorite that line is fitted with a tail from each face, which falls to 31% a plane, so its field is the one that the middle would have without the faces' distortions. The values with HSE06's edges are r²SCAN+rVV10's, moved by HSE06's shift of the edge in the film's bulk, so for one bulk their changes are r²SCAN+rVV10's own. These ideal interfaces miss our marks against measured ones, which are rough, oxidised and full of defects. Our 52 barriers with HSE06's edges are a mean of 0.6 eV (28%) off, counting three that we couldn't calculate as wholly wrong, and their changes between electrodes 0.47 eV (94%), with 71% of signs right. In GaN the Fermi level always came out too near the valence band, by up to 1.2 eV. In our own tests, HSE06 in the whole stack differed from its edges alone by a mean of 0.15 eV, and by up to 0.7 (25%). An electrode twice as thick moved two stacks' barriers by up to 0.07 eV (3%), and Quantum ESPRESSO matched VASP's PBEsol barriers to a mean of 0.01 eV (under 1%). Faces of nearly the same energy can have very different barriers, and the search can miss a lower one. Between HfO₂, Hf₀.₅Zr₀.₅O₂ and ZrO₂ on one electrode, beyond the usual shift between those films, 30% of the barriers differed by over 0.25 eV (14% of their mean), and the worst by 2.5 eV, which can reverse the change on switching. So such a difference may come from the face that was found, and not from the film or electrode."], "members": [{"member": "AlN", "note": "Its cell has 75 Å², with an electrode strained by up to 2%.", "HSE06's edges on r²SCAN+rVV10's line-up": 3.29}, {"member": "Al₀.₆₇Sc₀.₃₃N", "note": "Its cell has 83 Å², with an electrode strained by up to 3%. It has doubts on the k-mesh.", "HSE06's edges on r²SCAN+rVV10's line-up": 2.01}, {"member": "Al₀.₇₅Sc₀.₂₅N", "note": "Its cell has 36 Å², with an electrode strained by up to 4%.", "HSE06's edges on r²SCAN+rVV10's line-up": 2.46}, {"member": "Al₀.₇₅Y₀.₂₅N", "note": "Its cell has 37 Å², with an electrode strained by up to 4%.", "HSE06's edges on r²SCAN+rVV10's line-up": 1.62}, {"member": "Al₀.₈₆B₀.₁₄N", "note": "Its cell has 56 Å², with an electrode strained by up to 6%.", "HSE06's edges on r²SCAN+rVV10's line-up": 3.82}, {"member": "Al₀.₈₆Sc₀.₁₄N", "note": "Its cell has 61 Å², with an electrode strained by up to 4%.", "HSE06's edges on r²SCAN+rVV10's line-up": 2.36}, {"member": "GaN", "note": "Its cell has 61 Å², with an electrode strained by up to 4%.", "HSE06's edges on r²SCAN+rVV10's line-up": 1.45}, {"member": "Ga₀.₆₇Sc₀.₃₃N", "note": "Its cell has 85 Å², with an electrode strained by up to 2%. It has doubts on the k-mesh.", "HSE06's edges on r²SCAN+rVV10's line-up": 2.16}, {"member": "ZnO", "note": "Its cell has 36 Å², with an electrode strained by up to 3%. It has doubts on the k-mesh and carriers that may spill into the film in r²SCAN+rVV10.", "HSE06's edges on r²SCAN+rVV10's line-up": 0.05}, {"member": "Zn₀.₆₇Mg₀.₃₃O", "note": "Its cell has 82 Å², with an electrode strained by up to 4%. It has doubts on the k-mesh and carriers that may spill into the film in r²SCAN+rVV10.", "HSE06's edges on r²SCAN+rVV10's line-up": 0.6}]}, {"quantity": "the electron barrier at the top electrode, with the polarisation pointing away from it, in eV", "methods_and_checks": ["Each is a shorted, periodic stack at 0 K, relaxed in r²SCAN+rVV10 in VASP from one domain, with interfaces that the learned potential PET-MAD proposed. The other methods are single points on that structure. The electrodes are strained onto the film, by amounts and in cells that can differ between members. An alloy is one ordered arrangement. A stack with an electrode of pure Fe, Co or Ni has collinear spin, and any other has no spin, even if it's magnetic. A barrier is the distance from the Fermi level to the film's band edge, extrapolated to its outermost cations along the straight line of the electrostatic potential at its middle's atoms, whose slope is the field. In a polar (001) fluorite that line is fitted with a tail from each face, which falls to 31% a plane, so its field is the one that the middle would have without the faces' distortions. These ideal interfaces miss our marks against measured ones, which are rough, oxidised and full of defects. Our 52 barriers with HSE06's edges are a mean of 0.6 eV (28%) off, counting three that we couldn't calculate as wholly wrong, and their changes between electrodes 0.47 eV (94%), with 71% of signs right. In GaN the Fermi level always came out too near the valence band, by up to 1.2 eV. In our own tests, HSE06 in the whole stack differed from its edges alone by a mean of 0.15 eV, and by up to 0.7 (25%). An electrode twice as thick moved two stacks' barriers by up to 0.07 eV (3%), and Quantum ESPRESSO matched VASP's PBEsol barriers to a mean of 0.01 eV (under 1%). Faces of nearly the same energy can have very different barriers, and the search can miss a lower one. Between HfO₂, Hf₀.₅Zr₀.₅O₂ and ZrO₂ on one electrode, beyond the usual shift between those films, 30% of the barriers differed by over 0.25 eV (14% of their mean), and the worst by 2.5 eV, which can reverse the change on switching. So such a difference may come from the face that was found, and not from the film or electrode."], "members": [{"member": "AlN", "note": "Its cell has 75 Å², with an electrode strained by up to 2%.", "r²SCAN+rVV10": 3.19, "PBEsol": 2.69, "LDA": 2.81, "RPBE": 2.75}, {"member": "Al₀.₆₇Sc₀.₃₃N", "note": "Its cell has 83 Å², with an electrode strained by up to 3%. It has doubts on the k-mesh.", "r²SCAN+rVV10": 1.67, "PBEsol": 1.37, "LDA": 1.35, "RPBE": 1.46}, {"member": "Al₀.₇₅Sc₀.₂₅N", "note": "Its cell has 36 Å², with an electrode strained by up to 4%.", "r²SCAN+rVV10": 2.12, "PBEsol": 1.8, "LDA": 1.77, "RPBE": 1.9}, {"member": "Al₀.₇₅Y₀.₂₅N", "note": "Its cell has 37 Å², with an electrode strained by up to 4%.", "r²SCAN+rVV10": 1.53, "PBEsol": 1.19, "LDA": 1.27, "RPBE": 1.25}, {"member": "Al₀.₈₆B₀.₁₄N", "note": "Its cell has 56 Å², with an electrode strained by up to 6%.", "r²SCAN+rVV10": 3.7, "PBEsol": 3.19, "LDA": 3.31, "RPBE": 3.25}, {"member": "Al₀.₈₆Sc₀.₁₄N", "note": "Its cell has 61 Å², with an electrode strained by up to 4%.", "r²SCAN+rVV10": 2.04, "PBEsol": 1.74, "LDA": 1.71, "RPBE": 1.82}, {"member": "GaN", "note": "Its cell has 61 Å², with an electrode strained by up to 4%.", "r²SCAN+rVV10": 1.07, "PBEsol": 0.82, "LDA": 0.89, "RPBE": 0.87}, {"member": "Ga₀.₆₇Sc₀.₃₃N", "note": "Its cell has 85 Å², with an electrode strained by up to 2%. It has doubts on the k-mesh.", "r²SCAN+rVV10": 1.83, "PBEsol": 1.55, "LDA": 1.62, "RPBE": 1.64}, {"member": "ZnO", "note": "Its cell has 36 Å², with an electrode strained by up to 3%. It has doubts on the k-mesh and carriers that may spill into the film in r²SCAN+rVV10.", "r²SCAN+rVV10": -0.4, "PBEsol": -0.53, "LDA": -0.51, "RPBE": -0.45}, {"member": "Zn₀.₆₇Mg₀.₃₃O", "note": "Its cell has 82 Å², with an electrode strained by up to 4%. It has doubts on the k-mesh and carriers that may spill into the film in r²SCAN+rVV10.", "r²SCAN+rVV10": 0.21, "PBEsol": -0.08, "LDA": -0.06, "RPBE": 0.06}], "agreement": {"margin": 0.05, "all methods": {"on_each_member's_sign": {"agree": 9, "disagree": 1}, "on_each_pair's_order": {"agree": 45, "disagree": 0}}, "PBEsol against r²SCAN+rVV10": {"on_each_member's_sign": {"agree": 9, "disagree": 1}, "on_each_pair's_order": {"agree": 45, "disagree": 0}, "mean_difference": -0.322, "mean_absolute_difference_as_percent_of_the_mean_size": 18.1, "mean_absolute_difference_in_changes_between_members_as_percent_of_their_mean_size": 8.6}, "LDA against r²SCAN+rVV10": {"on_each_member's_sign": {"agree": 9, "disagree": 1}, "on_each_pair's_order": {"agree": 45, "disagree": 0}, "mean_difference": -0.28, "mean_absolute_difference_as_percent_of_the_mean_size": 15.8, "mean_absolute_difference_in_changes_between_members_as_percent_of_their_mean_size": 7.5}, "RPBE against r²SCAN+rVV10": {"on_each_member's_sign": {"agree": 10, "disagree": 0}, "on_each_pair's_order": {"agree": 45, "disagree": 0}, "mean_difference": -0.241, "mean_absolute_difference_as_percent_of_the_mean_size": 13.6, "mean_absolute_difference_in_changes_between_members_as_percent_of_their_mean_size": 9.5}}}, {"quantity": "the upward polarisation in the film's middle, as a share of the bulk's at the same strain, after relaxing from the upward state", "methods_and_checks": ["Each is a shorted, periodic stack at 0 K, relaxed in r²SCAN+rVV10 in VASP from one domain, with interfaces that the learned potential PET-MAD proposed. The other methods are single points on that structure. The electrodes are strained onto the film, by amounts and in cells that can differ between members. An alloy is one ordered arrangement. A stack with an electrode of pure Fe, Co or Ni has collinear spin, and any other has no spin, even if it's magnetic. The barriers' changes on switching also miss our mark. Eight are a mean of 0.7 eV (130%) from measured ones, which is worse than guessing no change. SrRuO₃'s screening length on BaTiO₃ is 2.1 and 3.4 times two measured ones. An electrode twice as thick moved two stacks' changes by 0.05 eV (14 and 10%). Faces of nearly the same energy can have very different barriers, and the search can miss a lower one. Between HfO₂, Hf₀.₅Zr₀.₅O₂ and ZrO₂ on one electrode, beyond the usual shift between those films, 30% of the barriers differed by over 0.25 eV (14% of their mean), and the worst by 2.5 eV, which can reverse the change on switching. So such a difference may come from the face that was found, and not from the film or electrode."], "members": [{"member": "AlN", "note": "Its cell has 75 Å², with an electrode strained by up to 2%.", "r²SCAN+rVV10": 0.99}, {"member": "Al₀.₆₇Sc₀.₃₃N", "note": "Its cell has 83 Å², with an electrode strained by up to 3%. It has doubts on the k-mesh.", "r²SCAN+rVV10": 0.99}, {"member": "Al₀.₇₅Sc₀.₂₅N", "note": "Its cell has 36 Å², with an electrode strained by up to 4%.", "r²SCAN+rVV10": 1.0}, {"member": "Al₀.₇₅Y₀.₂₅N", "note": "Its cell has 37 Å², with an electrode strained by up to 4%.", "r²SCAN+rVV10": 1.0}, {"member": "Al₀.₈₆B₀.₁₄N", "note": "Its cell has 56 Å², with an electrode strained by up to 6%.", "r²SCAN+rVV10": 0.99}, {"member": "Al₀.₈₆Sc₀.₁₄N", "note": "Its cell has 61 Å², with an electrode strained by up to 4%.", "r²SCAN+rVV10": 0.99}, {"member": "GaN", "note": "Its cell has 61 Å², with an electrode strained by up to 4%.", "r²SCAN+rVV10": 1.0}, {"member": "Ga₀.₆₇Sc₀.₃₃N", "note": "Its cell has 85 Å², with an electrode strained by up to 2%. It has doubts on the k-mesh.", "r²SCAN+rVV10": 1.0}, {"member": "ZnO", "note": "Its cell has 36 Å², with an electrode strained by up to 3%. It has doubts on the k-mesh and carriers that may spill into the film in r²SCAN+rVV10.", "r²SCAN+rVV10": 1.02}, {"member": "Zn₀.₆₇Mg₀.₃₃O", "note": "Its cell has 82 Å², with an electrode strained by up to 4%. It has doubts on the k-mesh and carriers that may spill into the film in r²SCAN+rVV10.", "r²SCAN+rVV10": 1.01}]}, {"quantity": "the top electrode's electron barrier with the polarisation pointing away from it, less that with it pointing towards it, in eV", "methods_and_checks": ["Each is a shorted, periodic stack at 0 K, relaxed in r²SCAN+rVV10 in VASP from one domain, with interfaces that the learned potential PET-MAD proposed. The other methods are single points on that structure. The electrodes are strained onto the film, by amounts and in cells that can differ between members. An alloy is one ordered arrangement. A stack with an electrode of pure Fe, Co or Ni has collinear spin, and any other has no spin, even if it's magnetic. A barrier is the distance from the Fermi level to the film's band edge, extrapolated to its outermost cations along the straight line of the electrostatic potential at its middle's atoms, whose slope is the field. In a polar (001) fluorite that line is fitted with a tail from each face, which falls to 31% a plane, so its field is the one that the middle would have without the faces' distortions. A cubic electrode on a perovskite starts from one registry in both polarities, and otherwise each polarity has its own lowest interfaces. A change in their bonding can outweigh the imperfect screening, and reverse the sign. The barriers' changes on switching also miss our mark. Eight are a mean of 0.7 eV (130%) from measured ones, which is worse than guessing no change. SrRuO₃'s screening length on BaTiO₃ is 2.1 and 3.4 times two measured ones. An electrode twice as thick moved two stacks' changes by 0.05 eV (14 and 10%). Faces of nearly the same energy can have very different barriers, and the search can miss a lower one. Between HfO₂, Hf₀.₅Zr₀.₅O₂ and ZrO₂ on one electrode, beyond the usual shift between those films, 30% of the barriers differed by over 0.25 eV (14% of their mean), and the worst by 2.5 eV, which can reverse the change on switching. So such a difference may come from the face that was found, and not from the film or electrode."], "members": [{"member": "AlN", "note": "Its cell has 75 Å², with an electrode strained by up to 2%.", "r²SCAN+rVV10": 0.39, "PBEsol": 0.37, "LDA": 0.41, "RPBE": 0.36}, {"member": "Al₀.₆₇Sc₀.₃₃N", "note": "Its cell has 83 Å², with an electrode strained by up to 3%. It has doubts on the k-mesh.", "r²SCAN+rVV10": 0.28, "PBEsol": 0.26, "LDA": 0.29, "RPBE": 0.26}, {"member": "Al₀.₇₅Sc₀.₂₅N", "note": "Its cell has 36 Å², with an electrode strained by up to 4%.", "r²SCAN+rVV10": -0.08, "PBEsol": -0.06, "LDA": -0.02, "RPBE": -0.07}, {"member": "Al₀.₇₅Y₀.₂₅N", "note": "Its cell has 37 Å², with an electrode strained by up to 4%.", "r²SCAN+rVV10": -0.11, "PBEsol": -0.08, "LDA": -0.05, "RPBE": -0.1}, {"member": "Al₀.₈₆B₀.₁₄N", "note": "Its cell has 56 Å², with an electrode strained by up to 6%.", "r²SCAN+rVV10": 0.61, "PBEsol": 0.57, "LDA": 0.6, "RPBE": 0.56}, {"member": "Al₀.₈₆Sc₀.₁₄N", "note": "Its cell has 61 Å², with an electrode strained by up to 4%.", "r²SCAN+rVV10": 0.1, "PBEsol": 0.11, "LDA": 0.14, "RPBE": 0.09}, {"member": "GaN", "note": "Its cell has 61 Å², with an electrode strained by up to 4%.", "r²SCAN+rVV10": -0.1, "PBEsol": -0.08, "LDA": -0.06, "RPBE": -0.09}, {"member": "Ga₀.₆₇Sc₀.₃₃N", "note": "Its cell has 85 Å², with an electrode strained by up to 2%. It has doubts on the k-mesh.", "r²SCAN+rVV10": -0.03, "PBEsol": -0.01, "LDA": 0.01, "RPBE": -0.02}, {"member": "ZnO", "note": "Its cell has 36 Å², with an electrode strained by up to 3%. It has doubts on the k-mesh and carriers that may spill into the film in r²SCAN+rVV10.", "r²SCAN+rVV10": -0.56, "PBEsol": -0.41, "LDA": -0.4, "RPBE": -0.47}, {"member": "Zn₀.₆₇Mg₀.₃₃O", "note": "Its cell has 82 Å², with an electrode strained by up to 4%. It has doubts on the k-mesh and carriers that may spill into the film in r²SCAN+rVV10.", "r²SCAN+rVV10": -0.31, "PBEsol": -0.29, "LDA": -0.26, "RPBE": -0.31}], "agreement": {"margin": 0.05, "all methods": {"on_each_member's_sign": {"agree": 7, "disagree": 0, "too_close_to_tell": 3}, "on_each_pair's_order": {"agree": 41, "disagree": 0, "too_close_to_tell": 4}}, "PBEsol against r²SCAN+rVV10": {"on_each_member's_sign": {"agree": 9, "disagree": 0, "too_close_to_tell": 1}, "on_each_pair's_order": {"agree": 41, "disagree": 0, "too_close_to_tell": 4}, "mean_difference": 0.019, "mean_absolute_difference_as_percent_of_the_mean_size": 13.6, "mean_absolute_difference_in_changes_between_members_as_percent_of_their_mean_size": 12.7}, "LDA against r²SCAN+rVV10": {"on_each_member's_sign": {"agree": 7, "disagree": 0, "too_close_to_tell": 3}, "on_each_pair's_order": {"agree": 41, "disagree": 0, "too_close_to_tell": 4}, "mean_difference": 0.047, "mean_absolute_difference_as_percent_of_the_mean_size": 19.1, "mean_absolute_difference_in_changes_between_members_as_percent_of_their_mean_size": 11.7}, "RPBE against r²SCAN+rVV10": {"on_each_member's_sign": {"agree": 9, "disagree": 0, "too_close_to_tell": 1}, "on_each_pair's_order": {"agree": 41, "disagree": 0, "too_close_to_tell": 4}, "mean_difference": 0.002, "mean_absolute_difference_as_percent_of_the_mean_size": 9.3, "mean_absolute_difference_in_changes_between_members_as_percent_of_their_mean_size": 9.8}}}, {"quantity": "the top electrode's effective screening length, in Å", "methods_and_checks": ["Each is a shorted, periodic stack at 0 K, relaxed in r²SCAN+rVV10 in VASP from one domain, with interfaces that the learned potential PET-MAD proposed. The other methods are single points on that structure. The electrodes are strained onto the film, by amounts and in cells that can differ between members. An alloy is one ordered arrangement. A stack with an electrode of pure Fe, Co or Ni has collinear spin, and any other has no spin, even if it's magnetic. A barrier is the distance from the Fermi level to the film's band edge, extrapolated to its outermost cations along the straight line of the electrostatic potential at its middle's atoms, whose slope is the field. In a polar (001) fluorite that line is fitted with a tail from each face, which falls to 31% a plane, so its field is the one that the middle would have without the faces' distortions. The effective screening length is ε₀ times the barrier's change on switching, over the displacement field's. A cubic electrode on a perovskite starts from one registry in both polarities, and otherwise each polarity has its own lowest interfaces. A change in their bonding can outweigh the imperfect screening, and reverse the sign. The barriers' changes on switching also miss our mark. Eight are a mean of 0.7 eV (130%) from measured ones, which is worse than guessing no change. SrRuO₃'s screening length on BaTiO₃ is 2.1 and 3.4 times two measured ones. An electrode twice as thick moved two stacks' changes by 0.05 eV (14 and 10%). Faces of nearly the same energy can have very different barriers, and the search can miss a lower one. Between HfO₂, Hf₀.₅Zr₀.₅O₂ and ZrO₂ on one electrode, beyond the usual shift between those films, 30% of the barriers differed by over 0.25 eV (14% of their mean), and the worst by 2.5 eV, which can reverse the change on switching. So such a difference may come from the face that was found, and not from the film or electrode."], "members": [{"member": "AlN", "note": "Its cell has 75 Å², with an electrode strained by up to 2%.", "r²SCAN+rVV10": 0.013}, {"member": "Al₀.₆₇Sc₀.₃₃N", "note": "Its cell has 83 Å², with an electrode strained by up to 3%. It has doubts on the k-mesh.", "r²SCAN+rVV10": 0.012}, {"member": "Al₀.₇₅Sc₀.₂₅N", "note": "Its cell has 36 Å², with an electrode strained by up to 4%.", "r²SCAN+rVV10": -0.003}, {"member": "Al₀.₇₅Y₀.₂₅N", "note": "Its cell has 37 Å², with an electrode strained by up to 4%.", "r²SCAN+rVV10": -0.004}, {"member": "Al₀.₈₆B₀.₁₄N", "note": "Its cell has 56 Å², with an electrode strained by up to 6%.", "r²SCAN+rVV10": 0.02}, {"member": "Al₀.₈₆Sc₀.₁₄N", "note": "Its cell has 61 Å², with an electrode strained by up to 4%.", "r²SCAN+rVV10": 0.004}, {"member": "GaN", "note": "Its cell has 61 Å², with an electrode strained by up to 4%.", "r²SCAN+rVV10": -0.003}, {"member": "Ga₀.₆₇Sc₀.₃₃N", "note": "Its cell has 85 Å², with an electrode strained by up to 2%. It has doubts on the k-mesh.", "r²SCAN+rVV10": -0.001}, {"member": "ZnO", "note": "Its cell has 36 Å², with an electrode strained by up to 3%. It has doubts on the k-mesh and carriers that may spill into the film in r²SCAN+rVV10.", "r²SCAN+rVV10": -0.028}, {"member": "Zn₀.₆₇Mg₀.₃₃O", "note": "Its cell has 82 Å², with an electrode strained by up to 4%. It has doubts on the k-mesh and carriers that may spill into the film in r²SCAN+rVV10.", "r²SCAN+rVV10": -0.016}]}, {"quantity": "the field along the polarisation, in MV/cm", "methods_and_checks": ["Each is a shorted, periodic stack at 0 K, relaxed in r²SCAN+rVV10 in VASP from one domain, with interfaces that the learned potential PET-MAD proposed. The other methods are single points on that structure. The electrodes are strained onto the film, by amounts and in cells that can differ between members. An alloy is one ordered arrangement. A stack with an electrode of pure Fe, Co or Ni has collinear spin, and any other has no spin, even if it's magnetic. A barrier is the distance from the Fermi level to the film's band edge, extrapolated to its outermost cations along the straight line of the electrostatic potential at its middle's atoms, whose slope is the field. In a polar (001) fluorite that line is fitted with a tail from each face, which falls to 31% a plane, so its field is the one that the middle would have without the faces' distortions. A cubic electrode on a perovskite starts from one registry in both polarities, and otherwise each polarity has its own lowest interfaces. A change in their bonding can outweigh the imperfect screening, and reverse the sign. The barriers' changes on switching also miss our mark. Eight are a mean of 0.7 eV (130%) from measured ones, which is worse than guessing no change. SrRuO₃'s screening length on BaTiO₃ is 2.1 and 3.4 times two measured ones. An electrode twice as thick moved two stacks' changes by 0.05 eV (14 and 10%). Faces of nearly the same energy can have very different barriers, and the search can miss a lower one. Between HfO₂, Hf₀.₅Zr₀.₅O₂ and ZrO₂ on one electrode, beyond the usual shift between those films, 30% of the barriers differed by over 0.25 eV (14% of their mean), and the worst by 2.5 eV, which can reverse the change on switching. So such a difference may come from the face that was found, and not from the film or electrode."], "members": [{"member": "AlN", "note": "Its cell has 75 Å², with an electrode strained by up to 2%.", "r²SCAN+rVV10": -2.24, "PBEsol": -2.14, "LDA": -2.35, "RPBE": -2.06}, {"member": "Al₀.₆₇Sc₀.₃₃N", "note": "Its cell has 83 Å², with an electrode strained by up to 3%. It has doubts on the k-mesh.", "r²SCAN+rVV10": -1.63, "PBEsol": -1.52, "LDA": -1.68, "RPBE": -1.5}, {"member": "Al₀.₇₅Sc₀.₂₅N", "note": "Its cell has 36 Å², with an electrode strained by up to 4%.", "r²SCAN+rVV10": 0.43, "PBEsol": 0.32, "LDA": 0.12, "RPBE": 0.4}, {"member": "Al₀.₇₅Y₀.₂₅N", "note": "Its cell has 37 Å², with an electrode strained by up to 4%.", "r²SCAN+rVV10": 0.61, "PBEsol": 0.46, "LDA": 0.3, "RPBE": 0.56}, {"member": "Al₀.₈₆B₀.₁₄N", "note": "Its cell has 56 Å², with an electrode strained by up to 6%.", "r²SCAN+rVV10": -3.6, "PBEsol": -3.34, "LDA": -3.53, "RPBE": -3.3}, {"member": "Al₀.₈₆Sc₀.₁₄N", "note": "Its cell has 61 Å², with an electrode strained by up to 4%.", "r²SCAN+rVV10": -0.56, "PBEsol": -0.6, "LDA": -0.81, "RPBE": -0.53}, {"member": "GaN", "note": "Its cell has 61 Å², with an electrode strained by up to 4%.", "r²SCAN+rVV10": 0.55, "PBEsol": 0.44, "LDA": 0.33, "RPBE": 0.51}, {"member": "Ga₀.₆₇Sc₀.₃₃N", "note": "Its cell has 85 Å², with an electrode strained by up to 2%. It has doubts on the k-mesh.", "r²SCAN+rVV10": 0.14, "PBEsol": 0.05, "LDA": -0.07, "RPBE": 0.11}, {"member": "ZnO", "note": "Its cell has 36 Å², with an electrode strained by up to 3%. It has doubts on the k-mesh and carriers that may spill into the film in r²SCAN+rVV10.", "r²SCAN+rVV10": 3.05, "PBEsol": 2.23, "LDA": 2.21, "RPBE": 2.59}, {"member": "Zn₀.₆₇Mg₀.₃₃O", "note": "Its cell has 82 Å², with an electrode strained by up to 4%. It has doubts on the k-mesh and carriers that may spill into the film in r²SCAN+rVV10.", "r²SCAN+rVV10": 1.69, "PBEsol": 1.58, "LDA": 1.45, "RPBE": 1.7}], "agreement": {"margin": 0.3, "all methods": {"on_each_member's_sign": {"agree": 7, "disagree": 0, "too_close_to_tell": 3}, "on_each_pair's_order": {"agree": 41, "disagree": 0, "too_close_to_tell": 4}}, "PBEsol against r²SCAN+rVV10": {"on_each_member's_sign": {"agree": 9, "disagree": 0, "too_close_to_tell": 1}, "on_each_pair's_order": {"agree": 41, "disagree": 0, "too_close_to_tell": 4}, "mean_difference": -0.096, "mean_absolute_difference_as_percent_of_the_mean_size": 13.1, "mean_absolute_difference_in_changes_between_members_as_percent_of_their_mean_size": 12.5}, "LDA against r²SCAN+rVV10": {"on_each_member's_sign": {"agree": 7, "disagree": 0, "too_close_to_tell": 3}, "on_each_pair's_order": {"agree": 41, "disagree": 0, "too_close_to_tell": 4}, "mean_difference": -0.247, "mean_absolute_difference_as_percent_of_the_mean_size": 18.0, "mean_absolute_difference_in_changes_between_members_as_percent_of_their_mean_size": 10.9}, "RPBE against r²SCAN+rVV10": {"on_each_member's_sign": {"agree": 9, "disagree": 0, "too_close_to_tell": 1}, "on_each_pair's_order": {"agree": 41, "disagree": 0, "too_close_to_tell": 4}, "mean_difference": 0.004, "mean_absolute_difference_as_percent_of_the_mean_size": 8.7, "mean_absolute_difference_in_changes_between_members_as_percent_of_their_mean_size": 9.3}}}]}